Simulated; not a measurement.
{"formula": "NH4NiPO4·H2O", "space_group": "Pmn2_1", "property": "Bader charges", "method": {"name": "r²SCAN+U+rVV10 (U = 2.4 eV on Ni), with Bader's analysis of the density", "program": "our DFT code", "known_error": "In our tests on over 100 crystals, our DFT code's and VASP's mean charges of an element differed by 0.01 e in the median, and by about 0.3 e at most, in perchlorates, where our DFT code's match a calculation with all the electrons."}, "notes": ["Sites are numbered by element in the order of the structure's list, and are given only where an element's atoms differ by 0.05 e or more.", "A Bader charge is not an oxidation state: in a salt it's usually smaller, and in an alloy it also counts how the atoms share the space.", "Our own script averages the atoms' charges, and gives any maximum of the density on a bond between two like atoms of a non-metal or metalloid to those atoms.", "The remaining notes are on the crystal's structure and ground state.", "In our tests on oxides of divalent Mn or Ni, the gap in r²SCAN with a U was mostly too narrow, by up to 1.8 eV.", "r²SCAN+U+rVV10 can choose the wrong magnetic order, or give one to a crystal that really has none."], "structure": {"cell": {"a": 5.536, "b": 8.746, "c": 4.696}, "sites": [["N", "2a", 0, 0.0282, 0], ["H", "2a", 0, 0.9563, 0.1771], ["H", "2a", 0, 0.9626, 0.8138], ["H", "4b", 0.1402, 0.3115, 0.5565], ["H", "4b", 0.1532, 0.0946, 0.0053], ["Ni", "2a", 0, 0.4803, 0.1411], ["P", "2a", 0, 0.6911, 0.5668], ["O", "2a", 0, 0.2971, 0.4328], ["O", "2a", 0, 0.6671, 0.8869], ["O", "2a", 0, 0.8637, 0.5033], ["O", "4b", 0.2218, 0.6139, 0.4192]], "relaxed_in": "r²SCAN+U+rVV10 (U = 2.4 eV on Ni)", "starting_structure": "a calculated one from the Materials Project"}, "values": {"mean_charges_e": {"N": -1.22, "H": 0.55, "Ni": 1.39, "P": 3.86, "O": -1.47}, "charges_of_unlike_sites_e": {"H1": 0.52, "H2": 0.53, "H3": 0.63, "H4": 0.49, "O1": -1.24, "O2": -1.53, "O3": -1.54, "O4": -1.51}, "mean_basin_volumes_Å3": {"N": 16.4, "H": 2.2, "Ni": 8.9, "P": 2.8, "O": 14.5}}, "ground_state": {"method": "r²SCAN+U+rVV10", "program": "our DFT code", "energy_above_hull_meV_per_atom": 0, "magnetic_order": "antiferromagnetic"}, "run_times": {"this_property": ["Our DFT code, r²SCAN+U+rVV10 single point with Bader charges (56 atoms, 96 k-points, spin-polarised): 2.1 min on 16 vCPUs (AMD EPYC)."]}}